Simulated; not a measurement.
{"material": "amorphous Ge₂₆Si₁₈Se₃₇Te₁₉", "nominal_atomic_percent": {"Ge": 26.0, "Se": 37.0, "Si": 18.0, "Te": 19.0}, "how_its_cells_were_made": "A learned potential (a NEP) cooled 6 melts of about 100 atoms (starting temperature 1200 K) at 0.7 K/ps, under 0.3 GPa, and another, PET-MAD, annealed them. VASP, in r²SCAN+rVV10 without spin, then relaxed each glass's atoms and volume at 0 K. The melts were cooled under a load, which was chosen to bring six trial glasses near their measured densities. So fast a quench leaves more disorder than a real glass has, and the composition may really crystallise or unmix.", "cell": "Number 3 of 6. One cell's values scatter about the glass's.", "atoms_in_the_cell": {"Ge": 26, "Se": 37, "Si": 18, "Te": 19}, "structure": {"method": "A learned potential's quench, last relaxed in r²SCAN+rVV10 by our DFT code.", "cubic_cell_side_angstrom": 14.35, "positions_angstrom": {"Ge": [[9.65, 4.9, 5.82], [14.22, 5.66, 5.96], [6.87, 5.02, 8.23], [8.3, 5.77, 2.46], [6.02, 4.76, 5.82], [11.55, 5.6, 8.59], [2.51, 4.97, 13.21], [6.26, 6.73, 10.03], [0.23, 3.35, 4.67], [8.95, 7.79, 3.82], [13.34, 3.02, 13.95], [2.72, 1.17, 3.46], [7.96, 13.97, 9.94], [7.8, 10.59, 9.53], [11.62, 0.11, 1.05], [11.08, 13.87, 12.85], [9.26, 1.97, 3.73], [13.02, 7.89, 6.59], [14.3, 6.22, 1.6], [3.37, 5.56, 3.67], [12.79, 1.6, 4.02], [7.9, 4.02, 4.25], [0.94, 3.47, 10.03], [5.2, 4.07, 13.68], [3.6, 4.13, 5.69], [3.97, 3.89, 1.79]], "Se": [[10.76, 10.74, 7.23], [7.98, 0.31, 2.62], [10.35, 12.29, 4.23], [4.38, 10.31, 13.76], [0.94, 9.66, 12.07], [11.25, 10.23, 10.91], [0.88, 11.96, 8.6], [13.25, 12.91, 12.04], [0.05, 8.36, 8.64], [7.21, 2.79, 0.12], [10.31, 13.58, 9.66], [4.14, 13.39, 8.36], [7.58, 9.7, 3.51], [11.01, 8.77, 3.2], [5.48, 12.72, 4.97], [9.47, 11.54, 0.9], [7.99, 8.78, 12.74], [7.23, 5.22, 11.74], [2.93, 13.02, 12.07], [5.31, 6.78, 4.63], [1.03, 1.06, 10.08], [3.9, 10.0, 3.1], [6.71, 10.56, 7.4], [6.42, 13.46, 13.98], [7.91, 1.48, 11.4], [3.34, 13.37, 1.42], [7.41, 0.07, 7.59], [0.45, 10.65, 1.47], [4.21, 1.92, 12.67], [3.18, 9.91, 6.77], [6.8, 12.19, 10.92], [13.07, 8.0, 0.14], [13.78, 10.05, 5.5], [3.9, 9.93, 10.09], [1.72, 12.44, 4.41], [4.92, 2.27, 3.28], [0.68, 1.28, 13.76]], "Si": [[0.69, 8.99, 14.23], [13.97, 0.67, 11.86], [6.31, 1.24, 13.09], [7.86, 6.62, 13.46], [9.85, 13.36, 2.27], [10.06, 11.34, 9.31], [10.36, 8.3, 10.01], [10.9, 8.47, 7.68], [3.65, 11.34, 4.92], [2.96, 10.73, 12.03], [8.04, 8.38, 10.45], [3.09, 11.42, 8.58], [9.62, 10.56, 2.96], [2.34, 11.53, 2.36], [4.31, 12.61, 13.85], [0.65, 10.06, 7.35], [6.0, 12.7, 7.21], [3.13, 4.57, 9.45]], "Te": [[2.75, 5.95, 7.4], [1.28, 3.26, 2.13], [0.03, 4.85, 12.12], [9.88, 5.72, 0.36], [9.38, 3.73, 8.19], [11.26, 2.63, 2.02], [13.27, 3.53, 8.35], [11.8, 5.3, 4.42], [1.19, 7.14, 3.98], [11.78, 2.01, 11.87], [2.13, 1.96, 6.11], [13.63, 13.9, 2.63], [11.39, 6.33, 11.11], [8.8, 7.39, 6.52], [5.15, 3.09, 9.1], [2.35, 7.14, 0.53], [10.75, 1.15, 5.69], [6.25, 6.65, 1.11], [3.26, 6.43, 11.13]]}}, "density": {"method": "The volume that VASP's r²SCAN+rVV10 gave after the learned potential's quench.", "known_error": "It was about 4% under the measured density in 32 chalcogenide glasses and films.", "g_per_cm3": 4.35}, "thermal_conductivity": {"method": "Calculated by the harmonic theory of Allen and Feldman, in r²SCAN+rVV10 without spin, by our plane-wave PAW DFT code. That relaxed the cell's atoms again at its volume, to 0.003 eV/Å, and found its force constants by perturbation theory, at 300 eV and Γ. They were interpolated to 4×4×4 wavevectors. The long-ranged forces of the Born charges are left out in this cell, and the levels there are smeared by 0.05 eV. A mode's diffusivity sums its couplings to the others by the heat flux, and we gave that sum's delta function a Gaussian's standard deviation of 0.43 meV, which is four spacings of the lower half of the modes. The modes have Bose–Einstein statistics, and the structure is frozen at every temperature. Anharmonicity, the long free paths of sound waves, any electrons' heat and a film's interfaces are left out.", "known_error": "It usually reads low, and it failed its check on changes. For about 35 chalcogenide glasses and films at room temperature, it gave a median of about 0.75 of the measured value, and 0.6 to 1.15 for eight in ten. Most bulk selenides read about 0.7, as did Ge₂Sb₂Te₅, the best-measured film, while one laboratory's films and two Te-rich glasses mostly read high. It followed the changes among bulk Ge–Ga–Se glasses, but among like tellurides it did worse than assuming none. Other temperatures are unchecked, and many such glasses soften or crystallise below 600 K.", "at_300_k_w_per_m_k": 0.151, "along_x_y_and_z_at_300_k_w_per_m_k": [0.142, 0.144, 0.168], "by_temperature_w_per_m_k": {"100 K": 0.134, "150 K": 0.144, "200 K": 0.148, "250 K": 0.15, "300 K": 0.151, "400 K": 0.153, "500 K": 0.154, "600 K": 0.154}, "notes_on_the_results": {"cautions": ["Its response to a field was very uneven, or off by over 10% by the program's estimate, so it was run again without the field."]}}, "run_times": ["r²SCAN+rVV10 relaxation, perturbation theory with a field and Allen–Feldman sums in our DFT code (100 atoms): 741 s on 16 vCPUs (AMD EPYC).", "r²SCAN+rVV10 relaxation, perturbation theory and Allen–Feldman sums in our DFT code (100 atoms): 791 s on 16 vCPUs (AMD EPYC)."]}